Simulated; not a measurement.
{"formula": "Pb3ZrTi2O9", "space_group": "Cm", "property": "piezoelectric response", "method": {"name": "r²SCAN, from the Berry phases and stresses of strained cells, the Born charges and the vibrations at Γ, at 0 K", "program": "dft", "known_error": "In our tests of r²SCAN on three crystals like wurtzite, d₃₃ was 2 to 20% from the measured one, and a soft crystal's coefficients, or those whose electrons' and atoms' parts largely cancel, can be much further off."}, "notes": ["The coefficients are the independent ones of one domain, in Voigt's notation, with x along a and y in the plane of a and b. e is for a held strain, and d for a free crystal. Both change sign in the inverted crystal.", "The values leave out spin–orbit coupling.", "The remaining notes are on the crystal's structure and ground state.", "The gap in r²SCAN is typically 20 to 30% too narrow, by our tests."], "caution": "Some of these results are doubtful; see the notes after them.", "values": {"largest_longitudinal_e_C_per_m2": 7.57, "largest_longitudinal_d_pC_per_N": null, "largest_shear_d_pC_per_N": null, "size_of_hydrostatic_d_pC_per_N": null, "largest_longitudinal_g_mV_m_per_N": 214, "largest_thickness_coupling_k2_percent": 49.1, "largest_shear_thickness_coupling_k2_percent": 62.8, "largest_clamped_film_e31f_C_per_m2": null, "largest_harvesting_figure_GPa": null, "e_C_per_m2": {"e11": 4.43, "e12": 1.74, "e13": 0.4, "e15": -1.17, "e24": 1.3, "e26": 5.09, "e31": -3.66, "e32": -1.4, "e33": 3.3, "e35": 6.19}, "d_pC_per_N": null, "elastic_constants_GPa": {"C11": 118, "C12": 66.3, "C13": 64.7, "C22": 250, "C23": 78.1, "C33": 231, "C44": 69.4, "C55": 24.3, "C66": 45.1, "C15": -29.7, "C25": 10.6, "C35": -37.7, "C46": -6.8}}, "structure": {"cell": {"a": 10.277, "b": 5.603, "c": 7.035, "beta": 85.87}, "sites": [["Pb", "2a", 0, 0, 0], ["Pb", "2a", 0.3346, 0, 0.3257], ["Pb", "2a", 0.6577, 0, 0.6918], ["Zr", "2a", 0.976, 0, 0.4957], ["Ti", "2a", 0.3055, 0, 0.8242], ["Ti", "2a", 0.6511, 0, 0.1651], ["O", "2a", 0.1192, 0, 0.6615], ["O", "2a", 0.4409, 0, -0.0332], ["O", "2a", 0.7878, 0, 0.3039], ["O", "4b", 0.0345, 0.2623, 0.297], ["O", "4b", 0.1962, 0.2527, -0.0254], ["O", "4b", 0.358, 0.2449, 0.6414]], "relaxed_in": "r²SCAN", "starting_structure": "a calculated one from the Materials Project"}, "ground_state": {"method": "r²SCAN", "program": "dft", "energy_above_hull_meV_per_atom": 20, "magnetic_order": "none"}, "notes_on_the_results": {"notes": ["The longitudinal e is largest in size along (x, y, z) = (−0.82, 0.00, 0.57), at −7.57 C/m². Of that, −0.06 comes from the electrons with the atoms held, and −7.51 from the atoms' shifts, to which the vibration at 34 cm⁻¹ (81% Pb and 13% O, by kinetic energy) gives −4.60.", "A plate's most nearly longitudinal thickness vibration has a coupling k² of up to 49.1%, with the plate's normal along (x, y, z) = (0.84, 0.00, 0.54). Along it, the static permittivity with the cell held is 30.9, and the stiffness against stretching is 67 GPa. A shear thickness vibration's k² is up to 62.8%, with the normal along (x, y, z) = (0.02, 0.00, 1.00). Its motion is along (x, y, z) = (0.99, 0.00, 0.11), with an e of 6.44 C/m² in size and a stiffness at zero field of 17.9 GPa. The static permittivity along that normal is 154.", "A clamped film's transverse coefficient e₃₁,f is too unsure to count as a result, since a small error in the forces would change it by more than a quarter.", "The strain coefficients d are too unsure to count one by one, since together they would change by more than a quarter with C₁₁, C₂₂, … C₆₆ each 1 GPa stiffer and the vibrations stiffer by their likely error. Most of that change comes from the vibrations, the lowest of which is at 34 cm⁻¹. So stiffened, the largest longitudinal d would be 200 pC/N and the largest shear coefficient would be 355 pC/N. A plate's largest voltage coefficient g is less sensitive, and is 214 mV m/N in size, with the field along (x, y, z) = (0.94, 0.00, 0.33). The hydrostatic coefficient is too unsure to count as a result, since a small error in the forces would change it by more than a quarter.", "Those oversensitive figures came out as follows: e₃₁,f 14.73 C/m², e₃₁,f²/ε 87.2 GPa, the largest longitudinal d 330.6 pC/N, the largest shear coefficient 620.9 pC/N and the hydrostatic coefficient 136.7 pC/N."]}, "run_times": {"this_property": ["r²SCAN DFPT Γ-point phonons, permittivity and Born charges with their ground state (15 atoms, 48 k-points, further k-points of its own for the field's response): 40 s on 16 vCPUs (AMD EPYC).", "r²SCAN DFPT Γ-point phonons with their ground state (15 atoms, 240 k-points): 98 s on 16 vCPUs (AMD EPYC).", "r²SCAN single point with Berry-phase polarisation, 9 runs (15 atoms, 100 k-points): 24 to 42 s each on 4 vCPUs (AMD EPYC), summing to 4.9 min.", "Together these used 56 vCPU-minutes."]}}